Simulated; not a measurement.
{"series": "Ions by the loss of OMe from MMe(OMe), in the gas", "what_changes": "the central atom, M", "about": "These values are gathered from the members' own records, and the series may have further members that aren't given here. A pair of members is compared in the methods that have both. The methods disagree on it if two put it in opposite orders, each by more than any stated margin, and it's otherwise too close to tell if one is within that margin. Signs are counted likewise. A percentage is null where the mean size is within the margin. Agreement between methods doesn't show that they're right.", "quantities": [{"quantity": "the threshold at 0 K of dissociative attachment, with the electron on what is lost, in eV", "methods_and_checks": ["A threshold is the least energy that an electron has to bring for the parts at rest, with no barrier or resonance calculated, and a negative one means that the step gives out energy. Single points in PySCF, in a triple-zeta basis with diffuse functions (quadruple zeta for CCSD(T)), on ωB97X-D3(BJ) structures, with a shared spin–orbit shift and, unless the value is vertical, zero-point energy. A member may never have been made. Each ion has the lowest form that any start reached. Other isomers weren't searched for, and may lie lower. Thresholds of attachment aren't checked against measurements."], "members": [{"member": "e⁻ + ZrMe(OMe) → ZrMe + OCH3⁻", "note": "The methods disagree on the spin of ZrMe(OMe): the singlet is lower in ωB97M-V, by up to 0.04 eV. The relaxed ZrMe(OMe) is taken as the triplet in every method. The methods disagree on the spin of ZrMe: the quartet is lower in PBE0-D3(BJ) and r²SCAN-D4, by up to 0.15 eV. The relaxed ZrMe is taken as the doublet in every method. Its own record has more doubts.", "ωB97M-V": 3.41, "PBE0-D3(BJ)": 3.56, "r²SCAN-D4": 3.52, "B2GP-PLYP-D3(BJ)": 3.59, "CCSD(T)": 3.44}, {"member": "e⁻ + HfMe(OMe) → HfMe + OCH3⁻", "ωB97M-V": 3.65, "PBE0-D3(BJ)": 3.6, "r²SCAN-D4": 3.47, "B2GP-PLYP-D3(BJ)": 3.79, "CCSD(T)": 3.75}, {"member": "e⁻ + ZnMe(OMe) → ZnMe + OCH3⁻", "ωB97M-V": 2.21, "PBE0-D3(BJ)": 2.12, "r²SCAN-D4": 2.13, "B2GP-PLYP-D3(BJ)": 2.24, "CCSD(T)": 2.35}, {"member": "e⁻ + BMe(OMe) → BMe + OCH3⁻", "ωB97M-V": 3.07, "PBE0-D3(BJ)": 3.43, "r²SCAN-D4": 3.48, "B2GP-PLYP-D3(BJ)": 3.28, "CCSD(T)": 3.06}, {"member": "e⁻ + AlMe(OMe) → AlMe + OCH3⁻", "ωB97M-V": 1.73, "PBE0-D3(BJ)": 1.94, "r²SCAN-D4": 2.09, "B2GP-PLYP-D3(BJ)": 1.93, "CCSD(T)": 1.84}, {"member": "e⁻ + GaMe(OMe) → GaMe + OCH3⁻", "ωB97M-V": 0.73, "PBE0-D3(BJ)": 0.86, "r²SCAN-D4": 0.97, "B2GP-PLYP-D3(BJ)": 0.88, "CCSD(T)": 0.8}, {"member": "e⁻ + InMe(OMe) → InMe + OCH3⁻", "ωB97M-V": 0.33, "PBE0-D3(BJ)": 0.39, "r²SCAN-D4": 0.51, "B2GP-PLYP-D3(BJ)": 0.35, "CCSD(T)": 0.32}, {"member": "e⁻ + SiMe(OMe) → SiMe + OCH3⁻", "ωB97M-V": 3.28, "PBE0-D3(BJ)": 3.1, "r²SCAN-D4": 3.07, "B2GP-PLYP-D3(BJ)": 3.22, "CCSD(T)": 3.22}, {"member": "e⁻ + GeMe(OMe) → GeMe + OCH3⁻", "ωB97M-V": 2.35, "PBE0-D3(BJ)": 2.31, "r²SCAN-D4": 2.32, "B2GP-PLYP-D3(BJ)": 2.42, "CCSD(T)": 2.4}, {"member": "e⁻ + SnMe(OMe) → SnMe + OCH3⁻", "ωB97M-V": 1.85, "PBE0-D3(BJ)": 1.81, "r²SCAN-D4": 1.84, "B2GP-PLYP-D3(BJ)": 1.92, "CCSD(T)": 1.91}], "agreement": {"margin": 0.05, "all methods": {"on_each_member's_sign": {"agree": 10, "disagree": 0}, "on_each_pair's_order": {"agree": 38, "disagree": 2, "too_close_to_tell": 5}}, "PBE0-D3(BJ) against ωB97M-V": {"on_each_member's_sign": {"agree": 10, "disagree": 0}, "on_each_pair's_order": {"agree": 42, "disagree": 2, "too_close_to_tell": 1}, "mean_difference": 0.051, "mean_absolute_difference_as_percent_of_the_mean_size": 5.8, "mean_absolute_difference_in_changes_between_members_as_percent_of_their_mean_size": 14.2}, "r²SCAN-D4 against ωB97M-V": {"on_each_member's_sign": {"agree": 10, "disagree": 0}, "on_each_pair's_order": {"agree": 39, "disagree": 2, "too_close_to_tell": 4}, "mean_difference": 0.079, "mean_absolute_difference_as_percent_of_the_mean_size": 8.0, "mean_absolute_difference_in_changes_between_members_as_percent_of_their_mean_size": 19.5}, "B2GP-PLYP-D3(BJ) against ωB97M-V": {"on_each_member's_sign": {"agree": 10, "disagree": 0}, "on_each_pair's_order": {"agree": 43, "disagree": 1, "too_close_to_tell": 1}, "mean_difference": 0.101, "mean_absolute_difference_as_percent_of_the_mean_size": 5.0, "mean_absolute_difference_in_changes_between_members_as_percent_of_their_mean_size": 7.9}, "CCSD(T) against ωB97M-V": {"on_each_member's_sign": {"agree": 10, "disagree": 0}, "on_each_pair's_order": {"agree": 44, "disagree": 0, "too_close_to_tell": 1}, "mean_difference": 0.048, "mean_absolute_difference_as_percent_of_the_mean_size": 2.8, "mean_absolute_difference_in_changes_between_members_as_percent_of_their_mean_size": 5.5}}}, {"quantity": "the threshold at 0 K of dissociative ionisation, in eV", "methods_and_checks": ["A threshold is the least energy that an electron has to bring for the parts at rest, with no barrier or resonance calculated, and a negative one means that the step gives out energy. Single points in PySCF, in a triple-zeta basis with diffuse functions (quadruple zeta for CCSD(T)), on ωB97X-D3(BJ) structures, with a shared spin–orbit shift and, unless the value is vertical, zero-point energy. A member may never have been made. Each ion has the lowest form that any start reached. Other isomers weren't searched for, and may lie lower. The check that follows covers only the members that are marked as within it. On 16 measured thresholds of dissociative ionisation (of halomethanes, three hydrides and three carbonyls), ωB97M-V is off by a mean of 0.25 eV (2.1%), which passes the limit of 3% that was set beforehand, as do its trends."], "members": [{"member": "e⁻ + ZrMe(OMe) → ZrMe⁺ + OCH3 + 2 e⁻", "note": "The methods disagree on the spin of ZrMe(OMe): the singlet is lower in ωB97M-V, by up to 0.04 eV. The relaxed ZrMe(OMe) is taken as the triplet in every method.", "ωB97M-V": 11.08, "PBE0-D3(BJ)": 11.02, "r²SCAN-D4": 11.05, "B2GP-PLYP-D3(BJ)": 11.18, "CCSD(T)": 11.26}, {"member": "e⁻ + HfMe(OMe) → HfMe⁺ + OCH3 + 2 e⁻", "note": "In ωB97M-V, HfMe⁺ is a mixture of spins (⟨S²⟩ is 0.33, against 0.00 for a pure singlet), and no energy is corrected for that.", "ωB97M-V": 11.48, "PBE0-D3(BJ)": 11.32, "r²SCAN-D4": 11.16, "B2GP-PLYP-D3(BJ)": 11.66, "CCSD(T)": 11.76}, {"member": "e⁻ + ZnMe(OMe) → ZnMe⁺ + OCH3 + 2 e⁻", "ωB97M-V": 10.92, "PBE0-D3(BJ)": 10.8, "r²SCAN-D4": 10.96, "B2GP-PLYP-D3(BJ)": 10.97, "CCSD(T)": 11.13}, {"member": "e⁻ + BMe(OMe) → BMe⁺ + OCH3 + 2 e⁻", "ωB97M-V": 13.33, "PBE0-D3(BJ)": 13.33, "r²SCAN-D4": 13.22, "B2GP-PLYP-D3(BJ)": 13.39, "CCSD(T)": 13.46}, {"member": "e⁻ + AlMe(OMe) → AlMe⁺ + OCH3 + 2 e⁻", "ωB97M-V": 10.92, "PBE0-D3(BJ)": 10.96, "r²SCAN-D4": 11.04, "B2GP-PLYP-D3(BJ)": 11.11, "CCSD(T)": 11.23}, {"member": "e⁻ + GaMe(OMe) → GaMe⁺ + OCH3 + 2 e⁻", "ωB97M-V": 10.01, "PBE0-D3(BJ)": 9.95, "r²SCAN-D4": 10.08, "B2GP-PLYP-D3(BJ)": 10.14, "CCSD(T)": 10.23}, {"member": "e⁻ + InMe(OMe) → InMe⁺ + OCH3 + 2 e⁻", "ωB97M-V": 9.2, "PBE0-D3(BJ)": 9.05, "r²SCAN-D4": 9.15, "B2GP-PLYP-D3(BJ)": 9.17, "CCSD(T)": 9.28}, {"member": "e⁻ + SiMe(OMe) → SiMe⁺ + OCH3 + 2 e⁻", "ωB97M-V": 11.53, "PBE0-D3(BJ)": 11.57, "r²SCAN-D4": 11.63, "B2GP-PLYP-D3(BJ)": 11.67, "CCSD(T)": 11.77}, {"member": "e⁻ + GeMe(OMe) → GeMe⁺ + OCH3 + 2 e⁻", "ωB97M-V": 10.71, "PBE0-D3(BJ)": 10.7, "r²SCAN-D4": 10.83, "B2GP-PLYP-D3(BJ)": 10.87, "CCSD(T)": 10.95}, {"member": "e⁻ + SnMe(OMe) → SnMe⁺ + OCH3 + 2 e⁻", "ωB97M-V": 10.04, "PBE0-D3(BJ)": 9.97, "r²SCAN-D4": 10.1, "B2GP-PLYP-D3(BJ)": 10.14, "CCSD(T)": 10.23}], "agreement": {"margin": 0.05, "all methods": {"on_each_member's_sign": {"agree": 10, "disagree": 0}, "on_each_pair's_order": {"agree": 41, "disagree": 0, "too_close_to_tell": 4}}, "PBE0-D3(BJ) against ωB97M-V": {"on_each_member's_sign": {"agree": 10, "disagree": 0}, "on_each_pair's_order": {"agree": 42, "disagree": 0, "too_close_to_tell": 3}, "mean_difference": -0.055, "mean_absolute_difference_as_percent_of_the_mean_size": 0.7, "mean_absolute_difference_in_changes_between_members_as_percent_of_their_mean_size": 7.0}, "r²SCAN-D4 against ωB97M-V": {"on_each_member's_sign": {"agree": 10, "disagree": 0}, "on_each_pair's_order": {"agree": 41, "disagree": 0, "too_close_to_tell": 4}, "mean_difference": 0.0, "mean_absolute_difference_as_percent_of_the_mean_size": 0.9, "mean_absolute_difference_in_changes_between_members_as_percent_of_their_mean_size": 11.8}, "B2GP-PLYP-D3(BJ) against ωB97M-V": {"on_each_member's_sign": {"agree": 10, "disagree": 0}, "on_each_pair's_order": {"agree": 42, "disagree": 0, "too_close_to_tell": 3}, "mean_difference": 0.108, "mean_absolute_difference_as_percent_of_the_mean_size": 1.0, "mean_absolute_difference_in_changes_between_members_as_percent_of_their_mean_size": 6.3}, "CCSD(T) against ωB97M-V": {"on_each_member's_sign": {"agree": 10, "disagree": 0}, "on_each_pair's_order": {"agree": 41, "disagree": 0, "too_close_to_tell": 4}, "mean_difference": 0.208, "mean_absolute_difference_as_percent_of_the_mean_size": 1.9, "mean_absolute_difference_in_changes_between_members_as_percent_of_their_mean_size": 6.4}}}, {"quantity": "the threshold at 0 K of dissociative attachment, with the electron on what remains, in eV", "methods_and_checks": ["A threshold is the least energy that an electron has to bring for the parts at rest, with no barrier or resonance calculated, and a negative one means that the step gives out energy. Single points in PySCF, in a triple-zeta basis with diffuse functions (quadruple zeta for CCSD(T)), on ωB97X-D3(BJ) structures, with a shared spin–orbit shift and, unless the value is vertical, zero-point energy. A member may never have been made. Each ion has the lowest form that any start reached. Other isomers weren't searched for, and may lie lower. Thresholds of attachment aren't checked against measurements."], "members": [{"member": "e⁻ + ZrMe(OMe) → ZrMe⁻ + OCH3", "note": "The methods disagree on the spin of ZrMe(OMe): the singlet is lower in ωB97M-V, by up to 0.04 eV. The relaxed ZrMe(OMe) is taken as the triplet in every method. In the reference determinant of B2GP-PLYP-D3(BJ), ZrMe⁻ is a mixture of spins (⟨S²⟩ is 2.21, against 2.00 for a pure triplet), which makes B2GP-PLYP-D3(BJ) less sure.", "ωB97M-V": 4.25, "PBE0-D3(BJ)": 4.24, "r²SCAN-D4": 4.21, "B2GP-PLYP-D3(BJ)": 4.49, "CCSD(T)": 4.29}, {"member": "e⁻ + HfMe(OMe) → HfMe⁻ + OCH3", "ωB97M-V": 5.13, "PBE0-D3(BJ)": 4.77, "r²SCAN-D4": 4.57, "B2GP-PLYP-D3(BJ)": 5.26, "CCSD(T)": 5.17}, {"member": "e⁻ + ZnMe(OMe) → ZnMe⁻ + OCH3", "ωB97M-V": 2.86, "PBE0-D3(BJ)": 2.75, "r²SCAN-D4": 2.79, "B2GP-PLYP-D3(BJ)": 2.97, "CCSD(T)": 3.04}, {"member": "e⁻ + InMe(OMe) → InMe⁻ + OCH3", "ωB97M-V": 1.69, "PBE0-D3(BJ)": 1.54, "r²SCAN-D4": 1.6, "B2GP-PLYP-D3(BJ)": 1.74, "CCSD(T)": 1.71}, {"member": "e⁻ + SiMe(OMe) → SiMe⁻ + OCH3", "ωB97M-V": 4.04, "PBE0-D3(BJ)": 3.57, "r²SCAN-D4": 3.46, "B2GP-PLYP-D3(BJ)": 3.96, "CCSD(T)": 3.92}, {"member": "e⁻ + GeMe(OMe) → GeMe⁻ + OCH3", "ωB97M-V": 3.1, "PBE0-D3(BJ)": 2.83, "r²SCAN-D4": 2.74, "B2GP-PLYP-D3(BJ)": 3.17, "CCSD(T)": 3.12}, {"member": "e⁻ + SnMe(OMe) → SnMe⁻ + OCH3", "ωB97M-V": 2.49, "PBE0-D3(BJ)": 2.25, "r²SCAN-D4": 2.19, "B2GP-PLYP-D3(BJ)": 2.58, "CCSD(T)": 2.53}], "agreement": {"margin": 0.05, "all methods": {"on_each_member's_sign": {"agree": 7, "disagree": 0}, "on_each_pair's_order": {"agree": 20, "disagree": 0, "too_close_to_tell": 1}}, "PBE0-D3(BJ) against ωB97M-V": {"on_each_member's_sign": {"agree": 7, "disagree": 0}, "on_each_pair's_order": {"agree": 21, "disagree": 0}, "mean_difference": -0.23, "mean_absolute_difference_as_percent_of_the_mean_size": 6.8, "mean_absolute_difference_in_changes_between_members_as_percent_of_their_mean_size": 13.3}, "r²SCAN-D4 against ωB97M-V": {"on_each_member's_sign": {"agree": 7, "disagree": 0}, "on_each_pair's_order": {"agree": 20, "disagree": 0, "too_close_to_tell": 1}, "mean_difference": -0.286, "mean_absolute_difference_as_percent_of_the_mean_size": 8.5, "mean_absolute_difference_in_changes_between_members_as_percent_of_their_mean_size": 19.1}, "B2GP-PLYP-D3(BJ) against ωB97M-V": {"on_each_member's_sign": {"agree": 7, "disagree": 0}, "on_each_pair's_order": {"agree": 21, "disagree": 0}, "mean_difference": 0.0871, "mean_absolute_difference_as_percent_of_the_mean_size": 3.3, "mean_absolute_difference_in_changes_between_members_as_percent_of_their_mean_size": 7.7}, "CCSD(T) against ωB97M-V": {"on_each_member's_sign": {"agree": 7, "disagree": 0}, "on_each_pair's_order": {"agree": 21, "disagree": 0}, "mean_difference": 0.0314, "mean_absolute_difference_as_percent_of_the_mean_size": 2.0, "mean_absolute_difference_in_changes_between_members_as_percent_of_their_mean_size": 6.4}}}]}